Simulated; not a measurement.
{"material": "amorphous SiO₂/largely crystalline HfO₂ with an oxide layer of 50% Ca and 50% Na", "family": "dipole layers between amorphous silica and largely crystalline hafnia", "design": {"dopant": "Na", "codopant": "Ca", "share": 50}, "added_cations_1e14_per_cm2": {"Ca": 3.63, "Na": 3.63}, "method": "Learned potentials made this structure. NEP89 quenched the two films, and PET-MAD relaxed them, and then, with every mass set to 25 u, melted the middle of the stack at 5000 K, held it at 3200 K for 4.5 ps, cooled it to 1400 K in 9 ps and then to 100 K, and relaxed it. r²SCAN at 500 eV (PAW, Γ point, dipole correction) then relaxed it for up to 12 steps, towards 0.12 eV/Å. Atoms tagged 0 stayed where the potentials put them, and those tagged 2 moved as one body. The undoped stacks' and crystalline oxides' values were calculated beforehand in the DFT code, with the same PAW files. A threshold shift is the vacuum step of a blank, which is the same stack with a layer of HfO₂, less this stack's.", "check_against_measurements": "This method missed its check: for six elements, differences between mean shifts were 0.32 V off, where 0.25 was allowed and predicting no change gives 0.44. That supports a large change's direction, and not its size. The other quantities are unchecked. No measured shift was compared for Ca. No measured shift was compared for Na.", "limits": "There is no silicon channel, gate metal or fixed charge, and the layer was put at the interface by hand. The potentials have no explicit long-range electrostatics. PET-MAD's energies favour large dipoles more than r²SCAN's do, so it probably exaggerates differences between layers. The slab's free faces can set its gap. The melt's height is fixed by an assumed volume for each oxide, which the added thickness mostly repeats.", "note": "This is one small glass. Its step scatters from glass to glass by 0.6 to 1.2 V, depending on the layer, so only the mean of many is a prediction. A state's shares are as the DFT code divides it among the atoms, and another division would give other shares.", "zero_of_the_shifts": "The blank only adds HfO₂ to HfO₂, which should shift nothing, yet its vacuum step lies 0.26 ± 0.05 V from that of the stack with no layer, for an unknown cause. So the zero of these shifts is unsure by about that much, and those from the blank were mostly more negative than the measured ones.", "threshold_shift_of_all_cells_V": {"mean": -1.185, "standard_error": 0.087, "cells": 128, "mean_from_the_stack_with_no_layer": -0.92}, "r2SCAN": {"vacuum_step_hafnia_less_silica_eV": -0.638, "slab_gap_eV": 4.082, "highest_filled_state_shares": {"Si": 0.0, "O": 0.96, "Hf": 0.04, "Na": 0.0, "Ca": 0.0}, "lowest_empty_state_shares": {"Si": 0.0, "O": 0.42, "Hf": 0.57, "Na": 0.0, "Ca": 0.0}, "threshold_shift_V": -0.836, "largest_force_left_eV_per_angstrom": 0.312, "dopants": {"Ca": {"effective_coordination_number": 4.45, "oxygen_bond_angstrom": 2.313, "share_of_its_oxygens_on_Si": 0.53, "share_of_its_oxygens_on_Hf": 0.65}, "Na": {"effective_coordination_number": 4.39, "oxygen_bond_angstrom": 2.41, "share_of_its_oxygens_on_Si": 0.61, "share_of_its_oxygens_on_Hf": 0.61}}, "Si_O_Si_bridges": 41, "oxygens_on_one_Si": 14, "O_O_bonds": 0}, "structure_from_the_learned_potentials": {"cell_angstrom": [10.5, 10.5, 29.0], "elements": "Si Si O O O O O Si O O Si O O O Si O O O Si O O Si Si O O O O Si O O O O Si O Si O Si O Si O O O O O Si O Si Si Si O O Si Si O O O O O O Si O O O O O Si O Si Si O Si O O O O Hf O Hf Hf Hf O O O O O O Hf Hf Hf O O O Hf Hf Hf O O O O O Hf O O O O Hf Hf O O Hf O Hf O O O Hf Hf O O O Hf Hf O O Hf O Hf Hf O Hf O Hf O O O O O O O O O O O O O Na Ca O Ca Na O Na O Ca O Ca O Na", "tags": "00011101010000001100100100011011000111101101111110000000010110110001011022212212211211211212211211212222111122221212121212111122212211111111222211111111111111", "positions_angstrom": [[7.484, 8.54, 6.445], [7.099, 0.85, 6.434], [1.597, 6.34, 6.103], [5.396, 1.308, 12.051], [5.239, 4.648, 12.388], [6.118, 9.257, 12.215], [4.735, 9.194, 9.112], [2.756, 7.018, 11.096], [6.748, 2.186, 5.567], [7.936, 0.649, 11.921], [2.865, 2.581, 6.57], [6.34, 3.605, 7.678], [8.898, 7.745, 6.492], [1.711, 3.65, 6.133], [1.023, 4.974, 6.744], [5.766, 0.5, 7.333], [1.841, 5.986, 16.175], [4.491, 5.252, 14.833], [5.43, 6.338, 6.208], [4.28, 2.982, 5.93], [6.99, 5.95, 13.777], [6.027, 9.98, 8.584], [9.657, 0.68, 8.264], [9.312, 4.282, 13.843], [5.428, 6.012, 7.824], [2.886, 7.628, 8.06], [1.308, 4.886, 8.346], [4.943, 4.864, 10.845], [1.323, 6.315, 10.673], [9.919, 5.189, 6.552], [6.542, 0.245, 9.888], [9.993, 2.043, 11.493], [6.574, 5.019, 8.46], [10.076, 2.051, 9.058], [5.82, 3.424, 6.137], [1.613, 3.147, 10.386], [6.418, 0.147, 11.517], [3.048, 2.446, 12.961], [2.312, 7.592, 16.009], [6.456, 7.503, 5.779], [3.269, 1.185, 10.58], [8.669, 5.839, 15.813], [7.07, 8.876, 7.993], [2.74, 7.229, 12.662], [5.75, 4.846, 13.91], [6.363, 4.95, 10.047], [8.587, 5.671, 14.163], [3.757, 1.239, 12.166], [9.445, 0.442, 11.27], [3.097, 2.569, 8.169], [2.08, 8.963, 5.973], [1.762, 10.338, 6.804], [2.645, 7.499, 6.455], [8.332, 1.097, 7.453], [2.472, 10.2, 8.248], [7.482, 9.965, 5.633], [10.321, 6.966, 8.503], [2.639, 8.524, 10.447], [4.007, 6.961, 5.766], [0.463, 5.725, 9.447], [3.368, 0.026, 13.211], [2.395, 1.121, 6.049], [9.432, 10.361, 9.688], [4.168, 3.609, 10.233], [0.201, 0.15, 7.133], [9.241, 6.435, 7.382], [7.943, 5.784, 8.073], [0.012, 2.986, 10.252], [3.154, 8.936, 8.981], [10.17, 9.912, 12.213], [3.02, 2.592, 9.786], [5.884, 4.93, 5.481], [5.655, 4.296, 21.503], [5.658, 7.796, 21.496], [8.183, 0.802, 21.697], [8.428, 7.913, 19.26], [8.18, 7.8, 21.694], [4.399, 0.796, 23.08], [5.341, 1.297, 19.48], [9.648, 4.298, 23.092], [2.929, 7.793, 21.687], [2.106, 5.889, 19.887], [5.936, 1.15, 17.604], [0.408, 0.809, 21.498], [7.821, 6.023, 19.868], [4.742, 6.335, 19.187], [4.4, 4.294, 23.085], [10.41, 0.607, 19.467], [2.442, 9.961, 18.059], [5.689, 2.548, 23.46], [1.727, 3.036, 15.349], [0.404, 4.296, 21.509], [9.649, 7.799, 23.081], [9.643, 7.63, 15.879], [2.862, 1.432, 14.859], [3.249, 2.542, 23.515], [1.053, 0.895, 17.934], [8.016, 1.858, 15.909], [0.44, 9.551, 23.443], [10.08, 4.69, 18.279], [1.817, 9.547, 21.976], [0.406, 7.795, 21.498], [2.933, 0.799, 21.689], [3.25, 9.544, 23.501], [2.345, 4.325, 17.966], [8.452, 4.017, 19.324], [3.803, 4.558, 19.321], [9.533, 2.365, 19.513], [8.499, 6.054, 23.513], [9.652, 0.8, 23.083], [5.659, 0.806, 21.501], [1.813, 2.546, 21.989], [9.157, 9.774, 18.789], [5.688, 9.547, 23.447], [6.864, 2.578, 19.908], [7.065, 6.048, 21.985], [6.326, 2.774, 16.454], [8.18, 4.299, 21.706], [7.557, 3.933, 17.57], [3.25, 6.049, 23.511], [5.339, 8.178, 19.395], [7.067, 9.551, 21.984], [3.885, 2.546, 19.68], [9.439, 7.025, 13.75], [3.266, 4.239, 16.117], [4.298, 2.457, 15.651], [4.397, 7.793, 23.075], [1.812, 6.043, 21.988], [8.501, 9.55, 23.512], [1.068, 5.951, 18.231], [0.439, 6.051, 23.459], [7.065, 2.55, 21.991], [3.754, 7.87, 15.492], [1.526, 9.753, 19.882], [4.82, 4.177, 17.5], [1.004, 8.243, 15.231], [6.908, 9.394, 19.974], [9.887, 7.326, 17.922], [6.47, 3.571, 14.557], [2.095, 7.994, 17.621], [8.501, 2.549, 23.519], [5.688, 6.048, 23.452], [0.441, 2.546, 23.462], [2.929, 4.295, 21.703], [8.44, 9.019, 15.558], [8.112, 8.959, 13.292], [4.425, 8.499, 13.522], [9.994, 4.551, 10.128], [7.786, 10.445, 17.068], [1.084, 3.757, 13.143], [4.044, 6.194, 10.58], [8.035, 2.406, 13.462], [6.854, 7.92, 18.043], [0.75, 8.229, 12.968], [2.838, 10.486, 16.169], [9.577, 3.57, 16.211], [4.274, 9.867, 19.03], [6.366, 5.929, 17.118]]}, "structure_after_r2SCAN": {"cell_angstrom": [10.5, 10.5, 29.0], "elements": "Si Si O O O O O Si O O Si O O O Si O O O Si O O Si Si O O O O Si O O O O Si O Si O Si O Si O O O O O Si O Si Si Si O O Si Si O O O O O O Si O O O O O Si O Si Si O Si O O O O Hf O Hf Hf Hf O O O O O O Hf Hf Hf O O O Hf Hf Hf O O O O O Hf O O O O Hf Hf O O Hf O Hf O O O Hf Hf O O O Hf Hf O O Hf O Hf Hf O Hf O Hf O O O O O O O O O O O O O Na Ca O Ca Na O Na O Ca O Ca O Na", "tags": "00011101010000001100100100011011000111101101111110000000010110110001011022212212211211211212211211212222111122221212121212111122212211111111222211111111111111", "positions_angstrom": [[7.484, 8.54, 6.445], [7.099, 0.85, 6.434], [1.597, 6.34, 6.103], [5.41, 1.156, 12.076], [5.482, 4.804, 12.41], [6.35, 9.167, 12.114], [4.735, 9.194, 9.112], [2.771, 6.993, 11.11], [6.748, 2.186, 5.567], [7.984, 0.721, 11.892], [2.865, 2.581, 6.57], [6.34, 3.605, 7.678], [8.898, 7.745, 6.492], [1.711, 3.65, 6.133], [1.023, 4.974, 6.744], [5.766, 0.5, 7.333], [2.333, 6.432, 16.149], [5.15, 5.726, 14.78], [5.43, 6.338, 6.208], [4.28, 2.982, 5.93], [7.569, 6.109, 13.499], [6.027, 9.98, 8.584], [9.657, 0.68, 8.264], [9.872, 4.488, 13.846], [5.428, 6.012, 7.824], [2.886, 7.628, 8.06], [1.308, 4.886, 8.346], [5.017, 4.89, 10.885], [1.402, 6.242, 10.641], [9.919, 5.189, 6.552], [6.563, 0.259, 9.866], [10.012, 2.081, 11.48], [6.574, 5.019, 8.46], [10.076, 2.051, 9.058], [5.82, 3.424, 6.137], [1.64, 3.153, 10.378], [6.517, 0.114, 11.496], [3.195, 2.346, 12.954], [2.743, 8.052, 16.003], [6.456, 7.503, 5.779], [3.299, 1.177, 10.538], [9.069, 6.122, 15.72], [7.07, 8.876, 7.993], [2.805, 7.186, 12.678], [6.283, 5.1, 13.801], [6.4, 4.934, 10.036], [9.136, 5.891, 14.076], [3.775, 1.077, 12.124], [9.476, 0.487, 11.24], [3.097, 2.569, 8.169], [2.08, 8.963, 5.973], [1.762, 10.338, 6.804], [2.645, 7.499, 6.455], [8.332, 1.097, 7.453], [2.472, 10.2, 8.248], [7.482, 9.965, 5.633], [10.321, 6.966, 8.503], [2.64, 8.508, 10.454], [4.007, 6.961, 5.766], [0.471, 5.726, 9.447], [3.307, -0.2, 12.99], [2.395, 1.121, 6.049], [9.435, 10.36, 9.674], [4.183, 3.629, 10.341], [0.201, 0.15, 7.133], [9.241, 6.435, 7.382], [7.943, 5.784, 8.073], [0.035, 3.003, 10.242], [3.154, 8.936, 8.981], [10.248, 9.984, 12.162], [3.06, 2.611, 9.796], [5.884, 4.93, 5.481], [6.197, 4.771, 21.471], [6.199, 8.272, 21.465], [8.724, 1.278, 21.666], [8.973, 8.368, 19.187], [8.721, 8.276, 21.662], [4.94, 1.271, 23.049], [5.888, 1.755, 19.455], [10.19, 4.774, 23.06], [3.47, 8.268, 21.656], [2.64, 6.353, 19.855], [6.447, 1.59, 17.563], [0.95, 1.284, 21.467], [8.36, 6.491, 19.821], [5.321, 6.787, 19.188], [4.942, 4.769, 23.054], [10.924, 1.066, 19.42], [2.967, 10.405, 18.056], [6.23, 3.023, 23.428], [2.237, 3.535, 15.409], [0.946, 4.772, 21.478], [10.19, 8.275, 23.049], [10.068, 7.935, 15.748], [3.282, 1.923, 14.963], [3.791, 3.017, 23.483], [1.597, 1.374, 17.912], [8.551, 2.219, 15.905], [0.982, 10.026, 23.412], [10.618, 5.13, 18.255], [2.358, 10.022, 21.944], [0.948, 8.27, 21.467], [3.474, 1.275, 21.658], [3.791, 10.019, 23.47], [2.915, 4.814, 17.931], [8.984, 4.469, 19.299], [4.344, 5.04, 19.314], [10.065, 2.825, 19.487], [9.04, 6.53, 23.482], [10.194, 1.276, 23.052], [6.201, 1.282, 21.469], [2.354, 3.022, 21.957], [9.677, 10.239, 18.708], [6.23, 10.023, 23.416], [7.394, 3.045, 19.877], [7.606, 6.524, 21.954], [6.883, 3.183, 16.42], [8.722, 4.775, 21.674], [8.107, 4.322, 17.54], [3.792, 6.524, 23.48], [5.888, 8.648, 19.366], [7.609, 10.026, 21.952], [4.454, 3.023, 19.645], [10.002, 7.241, 13.71], [3.841, 4.756, 16.103], [4.784, 2.947, 15.595], [4.939, 8.269, 23.044], [2.354, 6.519, 21.956], [9.043, 10.025, 23.48], [1.587, 6.401, 18.202], [0.98, 6.526, 23.428], [7.606, 3.026, 21.959], [4.179, 8.288, 15.445], [2.036, 10.21, 19.853], [5.375, 4.649, 17.455], [1.423, 8.695, 15.268], [7.442, 9.857, 19.934], [10.367, 7.738, 17.821], [6.966, 3.813, 14.452], [2.598, 8.446, 17.618], [9.042, 3.024, 23.488], [6.23, 6.523, 23.421], [0.982, 3.021, 23.431], [3.47, 4.771, 21.671], [8.846, 9.296, 15.423], [8.413, 8.803, 13.097], [4.725, 8.286, 13.372], [9.997, 4.557, 10.112], [8.223, 10.752, 16.952], [1.548, 4.212, 13.095], [4.107, 6.214, 10.613], [8.592, 2.543, 13.494], [7.384, 8.394, 17.985], [1.421, 8.983, 13.01], [3.363, 10.906, 16.163], [10.142, 3.902, 16.23], [4.803, 10.326, 19.013], [6.949, 6.358, 17.09]]}, "run_times": ["melt and quench of 2 cells with the learned potential PET-MAD, 64 runs (158 atoms): 2,185 to 5,118 s each on 4 vCPUs (AMD EPYC, Intel Xeon).", "r²SCAN relaxation, 128 runs (158 atoms): 114 to 1,376 s each on 16 vCPUs (AMD EPYC, Intel Xeon).", "HSE06 single point, 4 runs (158 atoms): 381 to 628 s each on 16 vCPUs (AMD EPYC)."]}